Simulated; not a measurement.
{"material": "Pmmn Ag₃Sn(100) on P6₃/mmc Ti₂GaC(0001)", "family": "joints between two conductors", "design": {"substrate": "Ti2GaC", "film": "Ag3Sn", "fit": 1}, "method": "One abrupt interface between two stoichiometric slabs in vacuum, at 0 K, with the film strained to the substrate. Indices are on the axes of each space group's standard setting. Each crystal was relaxed beforehand in r²SCAN+rVV10 in VASP. The learned potential PET-MAD ranked its faces and endings, and with D3 chose the arrangement, and but for magnetic metals and some other magnets set the film's thinning and inner displacements and each slab's far face, which DFT holds as they are. r²SCAN+rVV10 in our DFT code (PAW, 480 eV, dipole correction) relaxed up to 6 Å on each side of the interface, and the same atoms of each slab alone, for up to three pairs of endings. The values are those of the pair with the highest work of separation less the cost of its two cuts, which is the potential's less what the bare slabs gain in DFT.", "check_against_measurements": {"summary": "The works were compared with published values for 30 pairs. The 6 pairs of solid elements, whose values rest on estimated surface energies, were 0.27 J/m² off (root mean square), but the 24 of a metal on a carbide, nitride or boride, mostly measured as liquid drops and then raised by 28% (the median by which the solid metals' calculated surface energies exceed their liquids' measured surface tensions), were 1.3 J/m² too high on average, and their differences hardly beat predicting none (1.15 against 1.26 J/m²). The work functions of 41 faces, nearly all of elements, were 0.31 eV off, and 0.11 eV too low on average. Works between other compounds, and the distance, are unchecked. About a fifth of the library was added after this comparison: most of its magnets, ordered alloys and semimetals, every crystal of over 24 atoms, and those with Pr, Nd or a noble gas.", "properties": {"work of separation": {"bar": "missed, with an error in a change of 1.18 J/m², against a bar of 0.45 and 1.44 for predicting no change", "least_change_taken_as_resolved": "1.45 J/m²"}, "contact potential": {"bar": "missed, with an error in a change of 0.41 eV, against a bar of 0.30 and 0.82 for predicting no change", "least_change_taken_as_resolved": "0.45 eV"}}}, "warnings": ["Nothing tests how far the two crystals would react in time, or whether this interface could be grown. Other faces, endings or oxygen contents can give very different values."], "substrate": {"formula": "Ti2GaC", "space_group": "P6_3/mmc", "lattice_lengths_A": [3.064, 3.064, 13.316], "face": "(0001)", "cells_in_the_ending": 1, "outer_planes_before_relaxing": "Ti, C at 1.1 Å, Ti at 2.3 Å", "on_the_relaxed_bare_face": "each element's outermost atom lies at a depth of 0.0 Å for Ti, 1.1 Å for C and 4.5 Å for Ga", "bare_work_function_eV": 4.83}, "film": {"formula": "Ag3Sn", "space_group": "Pmmn", "lattice_lengths_A": [4.764, 6.022, 5.165], "face": "(100)", "cells_in_the_ending": 1, "outer_planes_before_relaxing": "Ag₃Sn, Ag₃Sn at 2.4 Å", "on_the_relaxed_bare_face": "each element's outermost atom lies at a depth of 0.0 Å for Sn and 0.2 Å for Ag", "note": "The lattice lengths are the unstrained crystal's, and the bare levels the strained film's.", "bare_work_function_eV": 4.52}, "fit": "1 cell of Ag₃Sn(100) on 4 of Ti₂GaC(0001), with [001] along [1-100], in 32.5 Å² and 52 atoms; the film is strained by +2.8% and +1.8% in the plane and −2.1% along its normal", "values": {"work_of_separation_J_per_m2": 3.62, "shortest_distance_across_A": 2.9, "contact_potential_eV": -0.32}, "standard_errors": {}, "definitions": {"work_of_separation_J_per_m2": "The energy to part the interface into two relaxed slabs, with the film still strained.", "shortest_distance_across_A": "The shortest distance between an atom of the substrate and one of the film.", "contact_potential_eV": "The film's work function less the substrate's, on the bare faces that join."}, "search": ["the learned potential PET-MAD, with D3's dispersion, relaxed 32 placings of 2 pairs of endings, and has a work of separation of 3.94 J/m² for this one", "Ti₂GaC ends, before relaxing and in one cell of its face, in Ti, C at 1.1 Å, Ti at 2.3 Å", "Ag₃Sn ends, before relaxing and in one cell of its face, in Ag₃Sn, Ag₃Sn at 2.4 Å"], "other_endings": [], "bonding": "shortest distance across 2.90 Å (Ag–Ti, the film's atom first); contacts within 1.17 times their covalent radii and 0.7 Å of both atoms' shortest: Ag–Ti 27.7 per nm² at 2.90–2.94 Å, Sn–Ti 9.2 per nm² at 2.94–2.97 Å", "structure": {"cell_A": [[0.0, 5.308, 0.0], [-6.129, 0.0, 0.0], [0.0, 0.0, 36.0]], "symbols": "Ga Ti C Ti Ga Ti C Ti Ga Ti C Ti Ga Ti C Ti Ga Ti C Ti Ga Ti C Ti Ga Ti C Ti Ga Ti C Ti Ag Ag Ag Sn Ag Ag Ag Sn Ag Ag Ag Sn Ag Ag Ag Sn Ag Ag Ag Sn", "substrate_atoms": 32, "positions_from_the_learned_potential_A": [[-3.06, 1.77, 6.58], [-1.53, 0.88, 8.7], [-3.07, 5.31, 9.86], [-3.07, 1.77, 11.0], [-1.53, 0.88, 13.16], [-3.06, 1.77, 15.32], [-3.06, 0.0, 16.47], [-1.53, 0.88, 17.59], [-4.6, 4.42, 6.58], [-3.07, 3.54, 8.7], [-4.6, 2.65, 9.86], [-4.6, 4.42, 11.0], [-3.06, 3.54, 13.16], [-4.59, 4.42, 15.32], [-4.59, 2.65, 16.47], [-3.06, 3.54, 17.59], [-6.13, 1.77, 6.58], [-4.6, 0.88, 8.7], [-0.0, 5.31, 9.86], [-0.0, 1.77, 11.0], [-4.6, 0.88, 13.16], [-6.13, 1.77, 15.32], [-6.13, 5.3, 16.46], [-4.6, 0.88, 17.59], [-1.53, 4.42, 6.58], [-0.0, 3.54, 8.7], [-1.53, 2.65, 9.86], [-1.53, 4.42, 11.0], [0.0, 3.54, 13.16], [-1.53, 4.42, 15.32], [-1.53, 2.65, 16.47], [-0.0, 3.54, 17.59], [-0.01, 1.69, 29.16], [-4.56, 4.42, 29.16], [-1.58, 4.42, 29.16], [-3.07, 1.71, 29.42], [-3.07, 3.5, 26.87], [-4.55, 0.88, 26.88], [-1.59, 0.88, 26.88], [-0.01, 3.55, 26.88], [-6.13, 1.72, 24.54], [-4.61, 4.43, 24.54], [-1.54, 4.43, 24.54], [-3.07, 1.75, 24.54], [-3.07, 3.57, 22.21], [-4.59, 0.85, 22.21], [-1.54, 0.85, 22.21], [-0.01, 3.54, 22.23], [-0.01, 1.73, 19.92], [-4.62, 4.43, 19.9], [-1.5, 4.42, 19.9], [-3.07, 1.78, 19.96]], "relaxed_positions_A": [[-3.06, 1.77, 6.58], [-1.53, 0.88, 8.7], [-3.07, 5.31, 9.86], [-3.07, 1.77, 11.0], [-1.53, 0.88, 13.16], [-3.06, 1.77, 15.34], [-3.06, 0.01, 16.49], [-1.52, 0.88, 17.61], [-4.6, 4.42, 6.58], [-3.07, 3.54, 8.7], [-4.6, 2.65, 9.86], [-4.6, 4.42, 11.0], [-3.06, 3.54, 13.16], [-4.6, 4.42, 15.33], [-4.59, 2.65, 16.49], [-3.06, 3.56, 17.62], [-6.13, 1.77, 6.58], [-4.6, 0.88, 8.7], [-0.0, 5.31, 9.86], [-0.0, 1.77, 11.0], [-4.6, 0.88, 13.16], [-6.13, 1.77, 15.33], [-6.13, 5.3, 16.48], [-4.61, 0.88, 17.61], [-1.53, 4.42, 6.58], [-0.0, 3.54, 8.7], [-1.53, 2.65, 9.86], [-1.53, 4.42, 11.0], [0.0, 3.54, 13.16], [-1.53, 4.42, 15.33], [-1.54, 2.65, 16.49], [-0.0, 3.54, 17.62], [-0.0, 1.68, 29.26], [-4.56, 4.41, 29.25], [-1.57, 4.41, 29.25], [-3.07, 1.71, 29.52], [-3.06, 3.49, 26.96], [-4.54, 0.87, 26.98], [-1.59, 0.87, 26.98], [-0.0, 3.54, 26.98], [-6.12, 1.71, 24.63], [-4.6, 4.42, 24.63], [-1.53, 4.43, 24.63], [-3.07, 1.74, 24.63], [-3.07, 3.57, 22.3], [-4.59, 0.85, 22.29], [-1.54, 0.85, 22.29], [-0.0, 3.55, 22.31], [-0.0, 1.73, 19.93], [-4.62, 4.42, 19.94], [-1.51, 4.42, 19.94], [-3.07, 1.81, 19.97]], "largest_force_eV_per_A": 0.007}, "run_times": ["structure search with the learned potential PET-MAD and D3 (52 atoms): 66 s on 16 vCPUs (Intel Xeon).", "r²SCAN+rVV10 relaxation of a slab in our DFT code, 3 runs (20 to 52 atoms): 28 to 175 s each on 16 vCPUs (AMD EPYC, Intel Xeon).", "r²SCAN+rVV10 single point of a slab in our DFT code, 3 runs (20 to 52 atoms): 11 to 69 s each on 16 vCPUs (AMD EPYC, Intel Xeon)."]}